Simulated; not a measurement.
{"step": "Ru(C6H6)(chd)* + O* → Ru(cyclo[CCHCHCHCHCH])(chd)* + OH*", "abbreviations": {"chd": "1,3-cyclohexadiene, C6H8", "C6H6": "benzene, C6H6"}, "face": "Ru(0001)", "about": "Part of a network of reactions for the thermal atomic layer deposition of Ru on itself. The slab was cut from the crystal at rev-vdW-DF2's lattice (a = 2.711, c = 4.276 Å), and is 6.4 Å thick, with its lowest 50% of atoms held. In rev-vdW-DF2's tests of this slab with Cl, CO and an adatom, a finer k-mesh than the energies' moved an energy of adsorption by up to 0.01 eV (0.5%), a wider cell (where the site was the same) by 0.01 eV (0.6%), and more held layers by 0.07 eV (3.3%), where the percentages are of those energies' mean size.", "method": "Plane-wave PAW DFT in our DFT code. rev-vdW-DF2 made the structures and vibrations, from starts that learned potentials proposed, and r²SCAN+rVV10, optB88-vdW and RPBE are single points on those structures. optB88-vdW is close kin to rev-vdW-DF2, so their agreement shows little, and RPBE has no dispersion, so it binds large fragments too weakly. A star marks what is adsorbed. Each fragment is alone in its cell on a clean face, where a film that grows is crowded and rough. Energies are electronic, with no zero-point energy unless they say so. The slab is Ru100, with its lowest 50 atoms held, in a cell of 1.59 nm² by 27.5 Å, with a dipole correction. Its k-mesh is 2×2 shifted for structures and 3×3 shifted for energies, which are extrapolated from a Gaussian smearing of 0.2 eV. Each energy had a search for lower electronic states. rev-vdW-DF2's also tested for a magnet, and the other methods have spin only where it found one. Wavenumbers are with the slab held still, so by the reduced mass the stretch of a bond to one of its atoms is too low, by up to about half where that atom is much the lighter. Reactants and products are each at their lowest found, and apart, from runs that aren't among those timed here. For a metal complex that any cycle doses, a whole silane, H2, O2, O3 and N2O, that is only among the forms in which it lands from the gas. Atoms count as bonded within 1.22 times the sum of their covalent radii plus 0.1 Å, and hollows of different stacking aren't told apart.", "search": "The learned potential PET-MAD began 18 scans and 40 guesses with the bonds half made, and refined the lowest, which it also tried at 24 other places. Another learned potential climbed from 32 copies of the lowest tops. DFT tried 3 of the lowest paths, and a lower one may exist. Moves between sites and conformers are taken to be faster than the step. One calculator jumped between all these structures, which is the likely cause of any warning on its trajectory's energy.", "known_errors": ["Against 15 barriers of small molecules on Ru, Rh, Ir and NiAl, derived from measurements (three are those of functionals that match molecular beams, one of them RPBE), the mean absolute error was 0.41 eV (46% of the mean size) in rev-vdW-DF2, 0.50 (55%) in r²SCAN+rVV10, 0.35 (39%) in optB88-vdW and 0.16 (18%) in RPBE. On average rev-vdW-DF2 put the 7 from the gas 0.56 eV (77%) too low, the 5 splittings on the surface 0.29 eV (31%) too low and the 3 recombinations 0.28 eV (22%) too high. In rev-vdW-DF2, 29 differences between them of over 0.2 eV (0.87 on average) were 58% off, and 86% had the right sign. So rev-vdW-DF2 missed our pass mark (0.2 eV and 25%, with differences under 50% off and 85% right in sign). RPBE met it. Trends between faces are barely tested. No measured case had a halogen, a precursor or a large ligand, or was on Mo or a silicide.", "In all 26 whole reactions that were checked against tabulated enthalpies (of metal halides, carbonyls and RuO₄), all four methods put the way from the gaseous precursor to the film too far uphill, by a mean 1.6 to 1.9 eV a molecule (47% to 57% of the mean size). Their spread doesn't show this error, and how it's shared among the steps is unknown.", "A random 162 steps were searched again on PET-MAD alone, about three times as hard and from another seed. In rev-vdW-DF2 its top was over 0.1 eV lower (about 14% of a typical barrier) in 24, and that much higher in 11. Only 10 of the lower ones were converged saddles that lead to the products, and those were at most 0.5 eV lower.", "As a test of the program alone, VASP made r²SCAN+rVV10 single points on the same structures for 1099 steps of smaller fragments without spin. Its barriers differed from our DFT code's by a mean 0.004 eV (0.6% of their mean size), and by at most 0.03."], "outcome": "The top is a saddle that was converged on DFT's forces, with a negative curvature along its mode. DFT relaxations from its two sides gave the structures before and after it. Those could stop at 0.05 eV/Å, so either may be a shelf and no true minimum.", "top_above_the_reactants_eV": {"rev-vdW-DF2": 1.47, "r²SCAN+rVV10": 1.58, "optB88-vdW": 1.52, "RPBE": 1.51, "range": "0.11 eV, 7% of their mean size (0.11 eV without RPBE)"}, "reaction_energy_eV": {"rev-vdW-DF2": -1.75, "r²SCAN+rVV10": -1.77, "optB88-vdW": -1.73, "RPBE": -1.08, "range": "0.69 eV, 44% of their mean size (0.04 eV without RPBE)", "signs": "agree"}, "rates": {"about": "By transition-state theory, at kT/h over the highest in free energy of the top and the two sides, with no tunnelling, diffusion or count of equivalent paths. Where two fragments meet, a constant is per site, and is to be multiplied by both coverages. The adsorbate's atoms vibrate harmonically on a rigid slab, with imaginary modes and those under 50 cm⁻¹ raised to that, which understates the entropy of what is loosely bound.", "°C": [200, 300, 400], "forward": {"rev-vdW-DF2_zero_point_change_to_the_top_eV": -0.16, "rev-vdW-DF2_prefactor_over_the_top_at_300_°C_per_s": "4.1e+12", "log10_rate_constant_per_s": {"rev-vdW-DF2": [-1.4, 1.1, 2.8], "r²SCAN+rVV10": [-2.6, 0.1, 2.0], "optB88-vdW": [-1.9, 0.6, 2.5], "RPBE": [-1.8, 0.8, 2.6], "range": [1.2, 1.0, 0.8], "range_without_RPBE": [1.2, 1.0, 0.8]}}, "backward": {"rev-vdW-DF2_zero_point_change_to_the_top_eV": -0.11, "rev-vdW-DF2_prefactor_over_the_top_at_300_°C_per_s": "6.2e+12", "log10_rate_constant_per_s": {"rev-vdW-DF2": [-20.3, -14.5, -10.5], "r²SCAN+rVV10": [-21.7, -15.7, -11.5], "optB88-vdW": [-20.6, -14.8, -10.7], "RPBE": [-13.5, -8.9, -5.7], "range": [8.2, 6.8, 5.8], "range_without_RPBE": [1.4, 1.2, 1.0]}}}, "in_rev-vdW-DF2": {"apart": {"Ru(C6H6)(chd)*": "C to 1 Ru (×3)", "O*": "O to 3 Ru", "Ru(cyclo[CCHCHCHCHCH])(chd)*": "Ru to 3 Ru; C to 1 Ru (×6)", "OH*": "O to 3 Ru"}, "along_the_path": {"before": {"eV_against_the_top_on_the_structures_mesh": -1.51, "parting_C22–H23_Å": 1.09, "forming_H23–O28_Å": 2.63, "bonded": "C to 1 Ru (×3); O to 3 Ru"}, "top": {"eV_against_the_top_on_the_structures_mesh": 0.0, "parting_C22–H23_Å": 1.53, "forming_H23–O28_Å": 1.14, "bonded": "C to 1 Ru (×3); O to 2 Ru"}, "after": {"eV_against_the_top_on_the_structures_mesh": -0.33, "parting_C22–H23_Å": 2.93, "forming_H23–O28_Å": 0.98, "bonded": "C to 1 Ru (×3); C to 3 Ru; O to 2 Ru"}}, "at_the_top": {"bonds_to_the_slab_Å": {"C18–Ru(s)": [2.28], "C22–Ru(s)": [2.11], "C26–Ru(s)": [2.28], "O28–Ru(s)": [2.08, 2.08]}, "own_bonds_Å": {"Ru1–C2": 2.13, "Ru1–C4": 2.13, "C2–C4": 1.43, "Ru1–C6": 2.14, "C4–C6": 1.44, "C6–C8": 1.52, "C8–C11": 1.54, "Ru1–C14": 2.14, "C2–C14": 1.44, "C11–C14": 1.52, "Ru1–C16": 2.14, "Ru1–C18": 2.32, "C16–C18": 1.46, "Ru1–C20": 2.27, "C18–C20": 1.47, "Ru1–C22": 2.23, "C20–C22": 1.47, "Ru1–C24": 2.27, "C22–C24": 1.47, "Ru1–C26": 2.32, "C16–C26": 1.46, "C24–C26": 1.47}, "bader_charge_e": -0.85, "bader_charges_e": {"Ru1": 0.69, "C2": -0.1, "C4": -0.1, "C6": -0.1, "C8": 0.06, "C11": 0.06, "C14": -0.1, "C16": -0.09, "C18": -0.17, "C20": -0.19, "C22": -0.36, "C24": -0.19, "C26": -0.16, "O28": -0.98}, "work_function_eV": {"clean": 5.29, "with_it": 4.24}, "d_band_centre_of_the_bonded_atoms_when_clean_eV": -1.46, "largest_move_of_a_slab_atom_Å": 0.06, "wavenumbers_cm-1": "879i 31 36 58 71 84 104 122 135 157 200 217 263 288 302 334 382 396 402 426 434 467 504 513 554 561 586 613 621 777 783 798 817 829 843 853 865 872 878 894 896 920 928 942 961 985 995 1004 1052 1053 1080 1094 1124 1127 1166 1215 1222 1238 1240 1240 1299 1300 1301 1313 1350 1357 1382 1409 1414 1437 1448 2864 2867 2898 2910 2962 2979 3028 3030 3045 3067 3067 3068 3081", "structure_Å": "Ru1 0.00 0.00 3.95; C2 -0.11 0.89 5.89; H3 -0.61 1.84 6.05; C4 -0.83 -0.34 5.89; H5 -1.91 -0.37 6.04; C6 -0.06 -1.49 5.49; H7 -0.62 -2.41 5.28; C8 1.35 -1.69 6.01; H9 1.31 -2.12 7.03; H10 1.86 -2.43 5.38; C11 2.13 -0.36 6.01; H12 2.50 -0.11 7.02; H13 3.03 -0.44 5.37; C14 1.27 0.78 5.50; H15 1.80 1.72 5.29; C16 -1.47 0.85 2.66; H17 -2.39 1.38 2.94; C18 -1.55 -0.56 2.32; H19 -2.42 -1.13 2.66; C20 -0.29 -1.26 2.09; H21 -0.29 -2.36 2.23; C22 1.02 -0.59 2.06; H23 2.34 -1.35 2.03; C24 0.95 0.88 2.09; H25 1.90 1.43 2.23; C26 -0.29 1.63 2.32; H27 -0.22 2.66 2.66; O28 3.27 -1.89 1.64; Ru(s) -1.67 -0.63 0.05; Ru(s) 1.07 -0.62 -0.04; Ru(s) -0.29 1.76 0.05; Ru(s) 2.47 -2.95 0.03; Ru(s) 3.79 -0.66 0.04"}}, "notes": ["Ru(C6H6)(chd)* is taken as it lands from the gas, with no full bond from its Ru to the slab. A form with one may be much lower, and may be the one in which it lands on another face.", "Whatever has over nine atoms other than H is in a wider cell than the rest. Each energy is taken against its own cell's clean slab."], "doubts": ["Some of these results are doubtful; see the notes after them."], "notes_on_the_results": {"doubts": ["Ru(cyclo[CCHCHCHCHCH])(chd)* has a ring that lies on the slab, and holds its Ru by only one carbon, so it's well on the way to splitting."]}, "run_times": ["a search for a fragment's poses with the learned potential PET-MAD (127 atoms): 364 s on 16 vCPUs (AMD EPYC).", "a search for a step's saddles with the learned potential PET-MAD (128 atoms): 2,592 s on 16 vCPUs (AMD EPYC).", "rev-vdW-DF2 search for a saddle and its ends in our DFT code, with the learned potential PET-MAD choosing the steps (128 atoms): 3,453 s on 16 vCPUs (AMD EPYC).", "rev-vdW-DF2 relaxation of a slab in our DFT code (100 atoms): 82 s on 16 vCPUs (AMD EPYC).", "rev-vdW-DF2 single point on a slab in our DFT code, with a search for lower electronic states, 2 runs (100 atoms): 43 to 1,062 s each on 16 vCPUs (AMD EPYC).", "r²SCAN+rVV10 single point on a slab in our DFT code, with a search for lower electronic states, 2 runs (100 to 128 atoms): 330 to 609 s each on 16 vCPUs (AMD EPYC).", "optB88-vdW single point on a slab in our DFT code, with a search for lower electronic states, 2 runs (100 to 128 atoms): 94 to 202 s each on 16 vCPUs (AMD EPYC).", "RPBE single point on a slab in our DFT code, with a search for lower electronic states, 2 runs (100 to 128 atoms): 73 to 137 s each on 16 vCPUs (AMD EPYC).", "searches for saddles and their ends with a learned potential, and not DFT (128 atoms): 27 s on one shared H100.", "a run of our DFT code that needed more memory (128 atoms): 1,426 s on 16 vCPUs (AMD EPYC).", "rev-vdW-DF2 single point on a slab in our DFT code, with a search for lower electronic states (128 atoms): 488 s on 32 vCPUs (AMD EPYC).", "rev-vdW-DF2 force constants of an adsorbate by finite differences in our DFT code, 5 runs (128 atoms): 1,556 to 2,080 s each on 16 vCPUs (AMD EPYC)."]}